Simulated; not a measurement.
{"formula": "CsGd2CuSe3S", "space_group": "Cmcm", "property": "electric field gradients and quadrupole couplings", "method": {"name": "r²SCAN+rVV10", "program": "dft", "known_error": "In our tests on 74 crystals, none a known magnet or with a U, 83 quadrupole couplings lay typically 10% from the measured ones, but small ones can be far off, and in four salts with nearly degenerate d orbitals Fe's Mössbauer splittings were mostly 1.6 to 3 times too large."}, "notes": ["The gradients are for atoms at rest. Vzz is the tensor's principal value of largest size. A coupling is the size of eQVzz/h, for the isotope's tabulated quadrupole moment Q (Stone, IAEA, INDC(NDS)-0833, 2021). A site's number counts its element's sites in the structure's order.", "Spin–orbit coupling is left out, which can move the gradients at and beside Gd. In our tests it moved some heavy elements' by next to nothing, and Bi's in Bi₂Se₃ by over half.", "The gradient at Gd is less sure than the known error says: in our tests on three metals, Gd's was 0.4 to 1.6 times the measured one.", "The gradients are those of the magnetic state, whose order, uneven filling of the orbitals or slight distortion can give a site a gradient or an asymmetry that the structure's symmetry forbids. Where it makes a site's atoms differ, the largest is given. An NQR line leaves out the hyperfine field of that order, which would split it.", "The remaining notes are on the crystal's structure and ground state.", "The gap in r²SCAN+rVV10 is typically 20 to 30% too narrow, by our tests.", "r²SCAN+rVV10 can choose the wrong magnetic order, or give one to a crystal that really has none."], "caution": "Some of these results are doubtful; see the notes after them.", "structure": {"cell": {"a": 4.115, "b": 14.482, "c": 14.273}, "sites": [["Cs", "4c", 0, 0.0982, 0.25], ["Gd", "8f", 0, 0.3655, 0.0654], ["Cu", "4c", 0, 0.8352, 0.25], ["Se", "4a", 0, 0, 0], ["Se", "8f", 0, 0.2622, 0.6096], ["S", "4c", 0, 0.414, 0.25]], "relaxed_in": "r²SCAN+rVV10", "starting_structure": "a calculated one from the Open Quantum Materials Database"}, "values": {"sites": {"Cs": {"Vzz_1e21_V_per_m2": -4.57, "asymmetry": 0.81, "isotope": "133Cs", "quadrupole_coupling_size_MHz": 0.379, "highest_NQR_line_MHz": 0.075}, "Gd": {"Vzz_1e21_V_per_m2": 2.0, "asymmetry": 0.65, "isotope": "155Gd", "quadrupole_coupling_size_MHz": 61.4, "highest_NQR_line_MHz": 32.8}, "Cu": {"Vzz_1e21_V_per_m2": -3.19, "asymmetry": 0.69, "Vzz_axis": "along a", "isotope": "63Cu", "quadrupole_coupling_size_MHz": 17.0, "highest_NQR_line_MHz": 9.13}, "Se1": {"Vzz_1e21_V_per_m2": -4.31, "asymmetry": 0.43}, "Se2": {"Vzz_1e21_V_per_m2": 8.21, "asymmetry": 0.33}, "S": {"Vzz_1e21_V_per_m2": 6.05, "asymmetry": 0.01, "isotope": "33S", "quadrupole_coupling_size_MHz": 10.2, "highest_NQR_line_MHz": 5.08}}}, "ground_state": {"method": "r²SCAN+rVV10", "program": "dft", "energy_above_hull_meV_per_atom": 0, "magnetic_order": "antiferromagnetic"}, "notes_on_the_results": {"notes": ["By Löwdin's projections, Cu's d orbitals hold 9.78 electrons, and dxy + dx²−y² − (dxz + dyz)/2 − dz² is −0.01, with z along the axis of Vzz. These counts move charge from anions to cations, so they compare only between sites with like neighbours, and to about 0.03 electron. A positive imbalance makes Vzz more positive, but uneven p orbitals, which aren't counted, often outweigh it.", "Where the asymmetry is near 1, Vzz's sign and axis say little."]}, "run_times": {"this_property": ["r²SCAN+rVV10 single point with electric field gradients (16 atoms, 96 k-points, spin-polarised): 1.8 min on 16 vCPUs (Intel Xeon).", "r²SCAN+rVV10 single point (16 atoms, 96 k-points, spin-polarised): 2.2 min on 16 vCPUs (Intel Xeon).", "Together these used 63 vCPU-minutes."]}}